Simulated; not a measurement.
{"formula": "RbAgF3", "space_group": "I4/mcm", "property": "Seebeck coefficient against doping and temperature", "of": {"carriers": "holes"}, "method": {"name": "Boltzmann equation at a constant relaxation time, on HSE06's bands with spin–orbit coupling, as our own script fitted them to its levels and r²SCAN's", "program": "The DFT code and BoltzTraP2 26.3.1", "known_error": "In our tests on five undoped semimetals at 300 K, it had the wrong sign in two, and missed the measured coefficients by 8 to 79 μV/K, while it gave another, Fe₂VAl, a false gap of about 1 eV. In later tests with the DFT code on ScAs and WSi₂, whose bands overlap by over 1 eV, it had the right signs, and missed their small coefficients by up to 7 μV/K. Our only test on a doped crystal whose bands overlap by over 0.1 eV in r²SCAN was Cu₃SbSe₄, which is really a semiconductor, and there it missed measured coefficients by up to 370 μV/K."}, "notes": ["Each mass is that of one parabolic band with as many holes and the same conductivity or Seebeck coefficient. Those are of the holes alone, and count the undoped crystal's own among them.", "The values without an axis are for grains of all orientations side by side.", "While one sign of carrier conducts, the coefficient depends on how the relaxation time changes with energy, and not on its length. The second set of values has scattering in proportion to the density of states, which in doped crystals missed measurements by more, nearly always falling short, and sometimes had the wrong sign. Among undoped semimetals it had the measured sign in CoSi, NbP, NbAs, TaAs and ScAs, but on r²SCAN's bands not in Fe₂VAl.", "Doping only moves the Fermi level in the static crystal's bands, which is crude at 10²¹ per cm³. Phonon drag and polarons are left out, and whether the crystal can be so doped or so heated isn't calculated."], "caution": "Some of these results are doubtful; see the notes after them.", "values": {"net_doping_per_cm3": [1e+18, 1e+19, 1e+20, 1e+21], "seebeck_coefficient_microvolt_per_K": {"300 K": [-8, -9, -9, -3], "600 K": [-10, -10, -10, -1], "900 K": [-5, -5, -5, 4]}, "seebeck_coefficient_with_scattering_by_density_of_states_microvolt_per_K": {"300 K": [6, 6, 6, 14], "600 K": [18, 18, 18, 21], "900 K": [28, 28, 28, 26]}, "seebeck_coefficient_by_axis_microvolt_per_K": {"a": {"300 K": [1, 1, 1, 3], "600 K": [4, 4, 4, 10], "900 K": [10, 10, 10, 18]}, "c": {"300 K": [-15, -16, -17, -9], "600 K": [-21, -21, -21, -12], "900 K": [-18, -18, -17, -8]}}, "conductivity_over_relaxation_time_1e18_per_ohm_m_s": {"300 K": [140, 140, 140, 120], "600 K": [140, 140, 130, 130], "900 K": [140, 140, 140, 130]}, "conductivity_over_relaxation_time_by_axis_1e18_per_ohm_m_s": {"a": {"300 K": [88, 88, 88, 90], "600 K": [88, 89, 89, 92], "900 K": [90, 90, 90, 95]}, "c": {"300 K": [240, 240, 230, 180], "600 K": [230, 230, 230, 200], "900 K": [230, 230, 220, 210]}}, "undoped_seebeck_coefficient_microvolt_per_K": {"300 K": -8, "600 K": -10, "900 K": -5}, "undoped_seebeck_coefficient_with_scattering_by_density_of_states_microvolt_per_K": {"300 K": 6, "600 K": 18, "900 K": 28}, "undoped_seebeck_coefficient_by_axis_microvolt_per_K": {"a": {"300 K": 1, "600 K": 4, "900 K": 10}, "c": {"300 K": -15, "600 K": -21, "900 K": -18}}, "undoped_conductivity_over_relaxation_time_1e18_per_ohm_m_s": {"300 K": 140, "600 K": 140, "900 K": 140}, "undoped_conductivity_over_relaxation_time_by_axis_1e18_per_ohm_m_s": {"a": {"300 K": 88, "600 K": 88, "900 K": 90}, "c": {"300 K": 240, "600 K": 230, "900 K": 230}}, "undoped_carriers_of_each_sign_per_cm3": {"300 K": 1.1e+21, "600 K": 1.2e+21, "900 K": 1.2e+21}, "fermi_level_below_the_valence_band_top_eV": {"300 K": [0.56, 0.56, 0.57, 0.66], "600 K": [0.56, 0.56, 0.57, 0.67], "900 K": [0.57, 0.57, 0.58, 0.68]}, "conductivity_mass_in_electron_masses": {"300 K": [0.56, 0.56, 0.56, 0.54], "600 K": [0.55, 0.55, 0.55, 0.53], "900 K": [0.54, 0.54, 0.54, 0.53]}, "seebeck_mass_in_electron_masses": {"300 K": [0.69, 0.69, 0.71, 1.1], "600 K": [0.8, 0.8, 0.82, 1.0], "900 K": [0.86, 0.86, 0.87, 0.98]}, "highest_power_factor_over_relaxation_time_1e10_W_per_m_K2_s": {"900 K": 0.26}, "doping_at_that_power_factor_per_cm3": {"900 K": 1e+21}, "seebeck_coefficient_at_that_power_factor_microvolt_per_K": {"900 K": 4}, "overlap_of_these_bands_eV": 0.99}, "structure": {"cell": {"a": 6.179, "c": 8.664}, "sites": [["Rb", "4a", 0, 0, 0.25], ["Ag", "4d", 0, 0.5, 0], ["F", "4b", 0, 0.5, 0.25], ["F", "8h", 0.2415, 0.7415, 0]], "relaxed_in": "r²SCAN", "starting_structure": "a measured one from the Crystallography Open Database"}, "ground_state": {"method": "r²SCAN", "program": "dft", "energy_above_hull_meV_per_atom": 0, "magnetic_order": "none"}, "notes_on_the_results": {"notes": ["The bands are r²SCAN's, corrected by a fit to HSE06's own levels at 54 k-points. Near the edges the fit misses a point that is left out of it by about 18 meV, on average.", "The bands have an overlap of 0.99 eV, against an overlap of 1.06 eV in r²SCAN with spin–orbit coupling. A narrow gap or an overlap can change much with the method, and these results with it.", "Within 0.3 eV of their top, the valence bands have maxima at Γ (one valley). Near the valence band's top the fit misses one of HSE06's own levels by 47 meV, so a valley there may be only the fit's, and the holes' masses and coefficients may be well off.", "BoltzTraP2 interpolated the bands from 684 k-points that symmetry leaves distinct, and misses further points in and around the overlap by about 2 meV.", "If the real crystal has a gap, even HSE06 may leave it too narrow or closed, since the structure was relaxed without one, which can move the bonds that set it.", "The undoped crystal's own electrons and holes change the coefficient by 10 μV/K or more up to 10²¹ per cm³ at 300 K, up to 10²¹ at 600 K and up to 10²¹ at 900 K, and the second set's often at heavier doping and lower temperature too. Those values, of which some even have their sign reversed, hang on the overlap, and on giving electrons and holes the same relaxation time.", "The undoped values hang on the overlap, and the coefficient above all on the assumption that electrons and holes have the same relaxation time. At 300, 600 and 900 K the two sets disagree even in its sign, so the bands alone don't settle it.", "The highest power factor is sought among the dopings of 10¹⁷ to 10²¹ per cm³ that give the coefficient the carriers' own sign, and leave the Fermi level within 0.5 eV of the overlap. At 900 K it is still rising at one of those limits. At 300 and 600 K there is no such doping. At 900 K its coefficient is under 100 μV/K in size, so the carriers' own conduction of heat would leave a poor thermoelectric.", "The remaining notes are on the crystal's structure and ground state.", "By the formula's charges, there are holes on its Ag or its anions, which r²SCAN may spread too far. So the real crystal may have moments or a gap, as most other salts with such holes do in our calculations."]}, "run_times": {"this_property": ["r²SCAN+SOC single point with band energies, 11 runs (10 atoms, 7×7×7 k-mesh): from 11 s (bands at 8 k-points) to 41 s (bands at 79 k-points) on 16 vCPUs (Intel Xeon), summing to 5.2 min.", "Gaussian-process model of a hybrid's correction to the bands, 4 runs: 1 to 2 s each on 4 vCPUs (AMD EPYC), summing to 7 s.", "HSE06+SOC single point with band energies, 3 runs (10 atoms, 3×3×3 k-mesh, light settings): from 46 s (bands at 15 k-points) to 2.4 min (bands at 18 k-points) on 16 vCPUs, summing to 4.3 min.", "BoltzTraP2, band interpolation and Boltzmann transport (10 atoms, 4 bands, 684 irreducible k-points): 16 s on 4 vCPUs (AMD EPYC).", "BoltzTraP2, band interpolation and search for valleys (10 atoms, 4 bands, 684 irreducible k-points): 14 s on 4 vCPUs (AMD EPYC).", "Together these used 2.6 vCPU-hours."]}}